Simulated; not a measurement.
{"formula": "Fe3Ir2Pt", "space_group": "P4/mmm", "property": "magnetocrystalline anisotropy and orbital moments", "method": {"name": "r²SCAN with spin–orbit coupling, in the projected form, by second variation, summed by tetrahedra", "program": "dft", "known_error": "On 20 ferromagnetic metals in our tests, given their measured structures and orders, it had the measured easy direction for 16 and the anisotropy constant within a factor of two for 10, but another order can reverse its sign. r²SCAN has no unique form for spins that can tilt. On 60 random magnets with small cells, in the DFT code but with smearing, older PAW data and coarser k-meshes, the spin–orbit part in its multicollinear form, which we trust less, differed from the projected form's by a median of 21%, and had the other sign for 6. In the projected form, second variation came within 10% of self-consistent runs for 56 of the 58 of those that had both."}, "notes": ["With so heavy an element, second variation can be a third off a self-consistent result.", "The anisotropy is for 0 K, and includes the dipolar energy. We haven't tested the orbital moments against measurements.", "The remaining notes are on the crystal's structure and ground state.", "r²SCAN can give a metal moments that are too large, or that the real one lacks, and can choose the wrong order."], "structure": {"cell": {"a": 2.792, "c": 10.407}, "sites": [["Fe", "1a", 0, 0, 0], ["Fe", "2g", 0, 0, 0.3254], ["Ir", "2h", 0.5, 0.5, 0.1652], ["Pt", "1d", 0.5, 0.5, 0.5]], "relaxed_in": "r²SCAN", "starting_structure": "a calculated one from the Alexandria database"}, "values": {"anisotropy_constant_MJ_per_m3": -12.8, "anisotropy_energy_meV_per_magnetic_atom": -2.2, "easy_plane_at_right_angles_to": "c", "direction_is_clear_of_the_k_point_error": true, "orbital_moments_μB": {"spins along c": {"Fe1": 0.092, "Fe2": 0.094}, "spins along a": {"Fe1": 0.083, "Fe2": 0.073}}}, "ground_state": {"method": "r²SCAN", "program": "dft", "energy_above_hull_meV_per_atom": 0, "magnetic_order": "antiferromagnetic"}, "notes_on_the_results": {"notes": ["In the calculated order, spins are opposed in all of the Fe1–Fe1 pairs at 2.79 Å and in all of the Fe2–Fe2 pairs at 2.79 Å. An element's sites are numbered as they come in the structure. The real crystal's pattern can be another.", "Spin–orbit coupling is added to the collinear state by second variation. In r²SCAN the spin moments within atomic spheres are Fe1 ±3.21, Fe2 ±3.29 μB.", "The spins lie in the plane at right angles to c. Along c they cost 2.16 meV per magnetic atom more, so K = −12.79 MJ/m³, to within about 0.35 from the k-points and how they are summed.", "In meV per magnetic atom, the energy along a less that along c is made of −2.15 from spin–orbit coupling in second variation with smearing, −0.04 from removing the smearing and +0.03 from the dipolar fields between the atoms (without a sample's shape). Half the change in each element's spin–orbit energy is Fe +0.00, Ir −0.73, Pt −0.97. That splits what two elements cause together equally between them, and would add up to the first part if second order were exact.", "Orbital moments are means over a site's atoms, projected on orthogonalised (Löwdin) atomic orbitals, in second variation, and positive where parallel to the atom's spin.", "The dipolar part is summed over the spin density of the run without spin–orbit coupling. It leaves out each atom's field on itself, taking an atom to be all the points that lie nearest to it.", "In its projected form, r²SCAN sees the spin density only along the direction that is being tested, so a tilt of the spins away from that direction has no exchange field.", "The finest k-mesh has 2,304 points. The directions' energies are summed on it by tetrahedra, which have no smearing but converge more slowly with the k-mesh. The density, the spin and orbital moments and the elements' shares have a Gaussian smearing of 0.1 eV. The PAW data and the cutoff, of 627 eV, are the defaults of the DFT code."]}, "run_times": {"this_property": ["r²SCAN single point (12 atoms, 288 k-points, spin-polarised): 61 s on 4 vCPUs (Intel Xeon).", "NumPy and SciPy, dipolar sum over the spin density: 13 s on 4 vCPUs (Intel Xeon).", "r²SCAN single point with force-theorem magnetic anisotropy, continued from the converged state (12 atoms, 288 k-points, 2,304-point k-mesh for the non-self-consistent bands, spin-polarised): 11 min on 4 vCPUs (Intel Xeon).", "Together these used 51 vCPU-minutes."]}}